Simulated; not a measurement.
{"fragment": "SiBrCH3", "formula": "SiCH3Br", "face": "HfSi(210)", "about": "Part of a network of reactions for the thermal atomic layer deposition of HfSi on itself. The slab was cut from the crystal at rev-vdW-DF2's lattice (a = 6.878, b = 3.778, c = 5.234 Å), and is 6.0 Å thick, with its lowest 42% of atoms held and Si outermost. In rev-vdW-DF2 it had the lowest surface energy of 39 endings of 9 low-index faces that aren't polar, each in its smallest cell, at chemical potentials midway between those of the film's equilibria with its two neighbouring solids. In rev-vdW-DF2's tests of this slab with Cl, CO and an adatom, a finer k-mesh than the energies' moved an energy of adsorption by up to 0.004 eV (0.2%), a wider cell (where the site was the same) by 0.009 eV (0.5%), and more held layers by 0.07 eV (4.1%), where the percentages are of those energies' mean size.", "method": "Plane-wave PAW DFT. rev-vdW-DF2 made the structures and vibrations, from starts that learned potentials proposed, and r²SCAN+rVV10, optB88-vdW and RPBE are single points on those structures. optB88-vdW is close kin to rev-vdW-DF2, so their agreement shows little, and RPBE has no dispersion, so it binds large fragments too weakly. A star marks what is adsorbed. Each fragment is alone in its cell on a clean face, where a film that grows is crowded and rough. Energies are electronic, with no zero-point energy unless they say so. The slab is Hf24Si24, with its lowest 20 atoms held, in a cell of 1.07 nm² by 22.5 Å, with a dipole correction. Its k-mesh is 2×2 shifted for structures and 3×3 for energies, which are extrapolated from a Gaussian smearing of 0.2 eV. Each energy had a search for lower electronic states. rev-vdW-DF2's also tested for a magnet, and the other methods have spin only where it found one. Free molecules and solids were relaxed in rev-vdW-DF2 too, in cells and meshes of their own, and each method has one cutoff for them and the slab. Atoms count as bonded within 1.22 times the sum of their covalent radii plus 0.1 Å, and hollows of different stacking aren't told apart. Wavenumbers are with the slab held still, so by the reduced mass the stretch of a bond to one of its atoms is too low, by up to about half where that atom is much the lighter.", "search": "The learned potential PET-MAD relaxed 112 starts, which were made by docking it at random sites. It then tried 64 changes to the lowest. Another learned potential relaxed 144 more starts. DFT relaxed 3 of the proposed structures.", "known_errors": ["Against 9 binding energies of H, O and small molecules on Ru, Rh and Ir, derived from measurements, the mean absolute error was 0.33 eV (29% of the mean size) in rev-vdW-DF2, 0.49 (43%) in r²SCAN+rVV10, 0.33 (29%) in optB88-vdW and 0.29 (25%) in RPBE. In rev-vdW-DF2, all of them were too strong. RPBE's error is mostly that of NH₃ and two alkanes, which it binds too weakly or not at all. In rev-vdW-DF2, 7 differences between them of over 0.2 eV (0.61 on average) were 25% off, and 100% had the right sign. So rev-vdW-DF2 missed our pass mark (0.2 eV and 25%, with differences under 50% off and 85% right in sign). Trends between faces are barely tested. No measured case had a halogen, a precursor or a large ligand, or was on Mo or a compound.", "A random 75 early fragments were searched again, about three times as hard and from another seed. In rev-vdW-DF2 that found a state over 0.1 eV lower (3% of a mean formation energy) in 6 of them, by at most 0.8 eV. The larger ones among them had had about 50 to 65 starts on PET-MAD, where later ones have 112."], "first_starts_that_became_something_else_on_PET-MAD": {"SiCH3* + Br*": 47}, "formation_energy_eV": {"reaction": "CH4(g) + SiH4(g) + HBr(g) → SiBrCH3* + 3 H2(g)", "rev-vdW-DF2": -1.75, "r²SCAN+rVV10": -1.72, "optB88-vdW": -1.73, "RPBE": -0.82, "range": "0.93 eV, 62% of their mean size (0.03 eV without RPBE)", "signs": "agree"}, "in_rev-vdW-DF2": {"bonded": "Si to 2 Hf and 1 Si; Br to 1 Hf", "bonds_to_the_slab_Å": {"Si5–Si(s)": [2.44], "Si5–Hf(s)": [2.6, 3.17], "Br6–Hf(s)": [2.71]}, "own_bonds_Å": {"C1–H2": 1.1, "C1–H3": 1.1, "C1–H4": 1.1, "C1–Si5": 1.9, "Si5–Br6": 2.54}, "bader_charge_e": -0.47, "bader_charges_e": {"C1": -0.69, "H2": 0.02, "H3": 0.02, "H4": 0.03, "Si5": 0.75, "Br6": -0.6}, "work_function_eV": {"clean": 4.4, "with_it": 4.26}, "d_band_centre_of_the_bonded_atoms_when_clean_eV": 1.42, "largest_move_of_a_slab_atom_Å": 0.2, "wavenumbers_cm-1": "46 61 85 126 147 177 184 212 256 662 748 757 1211 1389 1399 2933 3013 3038", "poses_and_their_eV_above_it_on_the_structures_mesh": [["Si to 2 Hf and 1 Si; Br to 1 Hf", 0.0], ["Si to 2 Hf and 1 Si; Br to 1 Hf", 0.04]], "structure_Å": "C1 0.00 0.00 3.09; H2 0.85 0.66 2.85; H3 -0.62 0.49 3.86; H4 0.38 -0.95 3.48; Si5 -1.02 -0.22 1.51; Br6 -2.42 -2.14 2.41; Hf(s) -1.60 0.70 -0.85; Hf(s) -2.23 -2.56 -0.26; Si(s) 0.32 -1.57 -0.02"}, "doubts": ["Some of these results are doubtful; see the notes after them."], "notes_on_the_results": {"doubts": ["In DFT 1 of its 3 starts didn't stay whole, and the lowest of those became SiCH3* + Br*, so this minimum may be a high and short-lived one, whose energy is no guide to how strongly the face binds it."]}, "run_times": ["a search for a fragment's poses with the learned potential PET-MAD (54 atoms): 382 s on 16 vCPUs (AMD EPYC).", "relaxations with a learned potential, and not DFT (54 atoms): 18 s on one shared H100.", "rev-vdW-DF2 relaxation of a slab, 4 runs (48 to 54 atoms): 69 to 185 s each on 16 vCPUs (AMD EPYC, Intel Xeon).", "rev-vdW-DF2 single point on a slab, with a search for lower electronic states, 3 runs (48 to 54 atoms): 25 to 363 s each on 16 vCPUs (Intel Xeon).", "r²SCAN+rVV10 single point on a slab, with a search for lower electronic states, 2 runs (48 to 54 atoms): 90 to 384 s each on 16 vCPUs (AMD EPYC, Intel Xeon).", "optB88-vdW single point on a slab, with a search for lower electronic states, 2 runs (48 to 54 atoms): 50 to 132 s each on 16 vCPUs (AMD EPYC, Intel Xeon).", "RPBE single point on a slab, with a search for lower electronic states, 2 runs (48 to 54 atoms): 24 to 97 s each on 16 vCPUs (AMD EPYC, Intel Xeon).", "rev-vdW-DF2 force constants of an adsorbate by finite differences in the DFT code (54 atoms): 443 s on 16 vCPUs (AMD EPYC)."]}